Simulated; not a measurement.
{"formula": "AgTi4S8", "space_group": "F-43m", "property": "orbital make-up of the electronic states", "method": {"name": "r²SCAN, with Löwdin's projections of the states", "program": "our DFT code", "known_error": "In our tests on 61 crystals, our DFT code and VASP agreed within 0.05 eV on a centre and 1 point on a share nine times in ten, but another choice of orbitals often changes a share by 10 to 60% of itself, and typically moves a centre by 0.1 eV, or by 0.3 for an early metal's d and 0.7 for a metal's p."}, "notes": ["Our DFT code projects the states on free atoms' orbitals, made orthogonal by Löwdin's method, and our own script averages over energy, so counts and shares are approximate."], "values": {"filled_shells": null, "shares_at_the_fermi_level_percent": null}, "structure": {"cell": {"a": 10.13}, "sites": [["Ag", "4a", 0, 0, 0], ["Ti", "16e", 0.3793, 0.3793, 0.3793], ["S", "16e", 0.137, 0.137, 0.137], ["S", "16e", 0.6189, 0.6189, 0.6189]], "relaxed_in": "r²SCAN", "starting_structure": "a calculated one from the Alexandria database"}, "ground_state": {"method": "r²SCAN", "program": "our DFT code", "energy_above_hull_meV_per_atom": 22, "magnetic_order": "none"}, "notes_on_the_results": {"notes": ["A run for this analysis departs from the ground state's: a moment differs by 0.30 μB. So one of the two isn't converged, or they are in different states. For that reason its figures, which follow, don't count as the crystal's values. Filled states per atom, of the shells that this analysis covers, with their centre, and in brackets their mean energies around the 10% and the 90% mark: Ag 4d, 9.7 electrons at −4.35 eV (−5.73 to −2.06); Ti 3d, 2.6 electrons at −3.60 eV (−8.32 to −1.03); S 3p, 4.6 electrons at −3.66 eV (−5.55 to −1.77). Energies are from the Fermi level, and states are counted down to −12 eV, or −17 for Ti 3d and S 3p. A shell may have gaps between its marks, and a little weight in a distant band can pull either one far out.", "A run for this analysis departs from the ground state's: a moment differs by 0.30 μB. So one of the two isn't converged, or they are in different states. For that reason its figures, which follow, don't count as the crystal's values. States at the Fermi level, per eV and per atom of each element: Ag 4d 0.028, Ti 3d 1.301 and S 3p 0.087. So the states there are 84% Ti 3d, 11% S 3p and 4% in other orbitals. All the states, of both spins, per eV and atom: 0.477 at the Fermi level. Below it they average 0.228 over 0.3 eV and 0.219 over 1.5 eV, and above it 0.660 and 1.124. Within 1.5 eV of the Fermi level, and averaged over about 0.1 eV, that density is highest (1.71) at +1.10 eV. It is lowest (0.015) at −0.55 eV.", "The remaining notes are on the crystal's structure and ground state.", "The crystal lies 22 meV per atom above another structure of this formula, one built by analogy with a form of LiTi₄S₈, in space group C2/m."]}, "run_times": {"this_property": ["Our DFT code, r²SCAN single point with density of states, 2 runs (13 atoms, 11×11×11 k-mesh for the density of states, spin-polarised): 50 s (6×6×6 k-mesh) and 1.8 min (9×9×9 k-mesh) on 16 vCPUs."]}}